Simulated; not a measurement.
{"formula": "AuSi", "space_group": "Cmcm", "property": "electric field gradients and quadrupole couplings", "method": {"name": "r²SCAN", "program": "dft", "known_error": "These runs use's own PAW data, which differ from the ground state's."}, "notes": ["The gradients are for atoms at rest. Vzz is the tensor's principal value of largest size. A coupling is the size of eQVzz/h, for the isotope's tabulated quadrupole moment Q (Stone, IAEA, INDC(NDS)-0833, 2021).", "Spin–orbit coupling is left out, which can move the gradients at and beside Au. In our tests it moved some heavy elements' by next to nothing, and Bi's in Bi₂Se₃ by over half."], "caution": "Some of these results are doubtful; see the notes after them.", "structure": {"cell": {"a": 8.036, "b": 9.312, "c": 4.705}, "sites": [["Au", "8g", 0.2146, 0.1708, 0.25], ["Si", "8g", 0.1484, 0.9133, 0.25]], "relaxed_in": "r²SCAN", "starting_structure": "a calculated one from the Open Quantum Materials Database"}, "values": {"sites": {"Au": {"Vzz_1e21_V_per_m2": 51.0, "asymmetry": 0.32, "Vzz_axis": "at 85° to its shortest bond (to Si)", "isotope": "197Au", "quadrupole_coupling_size_MHz": 675, "highest_NQR_line_MHz": 343}, "Si": {"Vzz_1e21_V_per_m2": 2.99, "asymmetry": 0.68}}}, "ground_state": {"method": "r²SCAN", "program": "dft", "energy_above_hull_meV_per_atom": 1, "magnetic_order": "none"}, "notes_on_the_results": {"notes": ["By Löwdin's projections in the DFT code, Au's d orbitals hold 9.58 electrons, and dxy + dx²−y² − (dxz + dyz)/2 − dz² is −0.23, with z along the axis of Vzz. These counts move charge from anions to cations, so they compare only between sites with like neighbours, and to about 0.03 electron. A positive imbalance makes Vzz more positive, but uneven p orbitals, which aren't counted, often outweigh it.", "The gradient at Au is less sure than the known error says. Those of linear gold(I) were 11 to 38% too small, and those of square-planar gold(III) up to 1.9 mm/s off, most of all where the measured one is near zero.", "At Si, a coarser mesh of k-points may change the gradient by up to a quarter, or by 0.04 × 10²¹ V/m² where it is small."]}, "run_times": {"this_property": ["r²SCAN single point with electric field gradients (8 atoms, 2,200 k-points): 1.8 min on 4 vCPUs (Intel Xeon).", "r²SCAN single point with electric field gradients on a coarser k-mesh as a check (8 atoms, 1,134 k-points): 59 s on 4 vCPUs (Intel Xeon).", "r²SCAN single point (8 atoms, 512 k-points): 16 s on 4 vCPUs (AMD EPYC).", "Together these used 12 vCPU-minutes."]}}